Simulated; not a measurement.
{"formula": "Mg2PtCu", "space_group": "I-4m2", "property": "orbital make-up of the electronic states", "method": {"name": "r²SCAN, with Löwdin's projections of the states", "program": "our DFT code", "known_error": "In our tests on 61 crystals, our DFT code and VASP agreed within 0.05 eV on a centre and 1 point on a share nine times in ten, but another choice of orbitals often changes a share by 10 to 60% of itself, and typically moves a centre by 0.1 eV, or by 0.3 for an early metal's d and 0.7 for a metal's p."}, "notes": ["Our DFT code projects the states on free atoms' orbitals, made orthogonal by Löwdin's method, and our own script averages over energy, so counts and shares are approximate.", "A shell's centre is the mean energy of the middle 80% of its filled states, over all its element's atoms, and its marks are the means around their 10% and 90% points. Its count includes its share of the bonds, so a formally empty shell has one too.", "Energies are from the Fermi level, and states are counted down to −12 eV. A shell may have gaps between its marks, so its centre is a mean and needn't be a level. Weight in a distant band can pull a mark far out, and the centre too.", "Densities of states are of both spins, and are converged to about 5%, except beside narrow peaks and in dips. Those at the Fermi level are averaged over about 0.1 eV, so beside a steep edge they take in its tail.", "These states are calculated without spin–orbit coupling, which would split Pt 5d."], "caution": "Some of these results are doubtful; see the notes after them.", "values": {"filled_shells": {"Pt 5d": {"electrons_per_atom": 9.4, "centre_eV": -3.29, "lower_mark_eV": -4.6, "upper_mark_eV": -1.8}, "Cu 3d": {"electrons_per_atom": 9.8, "centre_eV": -2.86, "lower_mark_eV": -4.0, "upper_mark_eV": -2.0}}, "states_at_the_fermi_level_per_eV_per_atom": 0.33, "mean_states_per_eV_per_atom_in_ranges_from_the_fermi_level": {"−1.5 to 0 eV": 0.33, "−0.3 to 0 eV": 0.33, "0 to 0.3 eV": 0.34, "0 to 1.5 eV": 0.24}, "shares_at_the_fermi_level_percent": {"Pt 5d": 13, "Cu 3d": 5, "the rest": 82}, "states_at_the_fermi_level_per_eV_per_atom_of_its_element": {"Pt 5d": 0.17, "Cu 3d": 0.072}}, "structure": {"cell": {"a": 3.848, "c": 8.261}, "sites": [["Mg", "2a", 0, 0, 0], ["Mg", "2c", 0, 0.5, 0.25], ["Pt", "2b", 0, 0, 0.5], ["Cu", "2d", 0, 0.5, 0.75]], "relaxed_in": "r²SCAN", "starting_structure": "a calculated one from the Alexandria database"}, "ground_state": {"method": "r²SCAN", "program": "our DFT code", "energy_above_hull_meV_per_atom": 82, "magnetic_order": "none"}, "notes_on_the_results": {"notes": ["Within 1.5 eV of the Fermi level the density of states, per eV and atom and averaged over about 0.1 eV, is highest (0.51) at the lower end of that range. Within 1.5 eV of the Fermi level it is lowest (0.17) at +1.30 eV.", "The rest of the states lies in shells that aren't named, such as most elements' outer s, or in no orbital, as between the atoms. At the Fermi level it is so large that the named shells are a poor description. Most metals' empty p shells aren't projected on, so their neighbours' counts and shares take in part of that weight.", "The remaining notes are on the crystal's structure and ground state.", "Another structure of this formula, one built by analogy with a form of Mg₂PtAg, in space group Fm-3m, lies 53 meV per atom below the crystal."]}, "run_times": {"this_property": ["Our DFT code, r²SCAN single point with density of states (4 atoms, 10×10×10 k-mesh, 19×19×19 k-mesh for the density of states): 95 s on 4 vCPUs (Intel Xeon)."]}}